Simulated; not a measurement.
{"formula": "Pt2B", "space_group": "P6_3/mmc", "property": "pair of antisites", "of": {"defect": "B and Pt on each other's sites", "charge": 0}, "method": {"name": "r²SCAN supercell, relaxed in a fixed cell", "program": "dft", "known_error": "It wasn't checked against measurement; in seven tests a larger cell changed it by up to 0.34 eV, and may change it by more where the two atoms aren't neighbours or leave their sites."}, "notes": ["The values leave out spin–orbit coupling.", "The remaining notes are on the crystal's structure and ground state.", "A real form can lie above another if it is made at high pressure or temperature. DFT can also misrank two forms, as r²SCAN puts rutile above anatase, and hcp Co above bcc."], "caution": "The crystal's structure or ground state is in some doubt; see the notes after the results.", "values": {"energy_to_exchange_two_nearby_atoms_eV": null}, "structure": {"cell": {"a": 2.928, "c": 10.333}, "sites": [["Pt", "4f", "1/3", "2/3", 0.6162], ["B", "2c", "1/3", "2/3", 0.25]], "relaxed_in": "r²SCAN", "starting_structure": "a calculated one from the Materials Project"}, "ground_state": {"method": "r²SCAN", "program": "dft", "energy_above_hull_meV_per_atom": 91, "magnetic_order": "none"}, "notes_on_the_results": {"notes": ["Its energy isn't settled. The crystal itself has a lower form, into which the defect lets it relax. With both atoms back on their own sites, the supercell of 72 atoms relaxes to 26 meV per atom under the crystal, or 1.88 eV in all. There B has moved furthest, by 0.84 Å, and to within 0.1 Å the space group is P6_3/mmc. In a supercell of 72 atoms that repeats every 10.1 Å, the calculation gave 5.55 eV for the exchange of B–Pt (3.65 Å). The swap is set against the supercell relaxed without it, which lies 1.88 eV under the undistorted crystal. A lone swap's energy in this crystal may be very different, so nothing here counts as a value. A learned potential (PET-OMat) gave DFT its first guess.", "The remaining notes are on the crystal's structure and ground state.", "The crystal lies 91 meV per atom above another structure of this formula, one built by analogy with a form of Pd₂B, in space group Pnnm."]}, "run_times": {"this_property": ["The learned potential PET-OMat, relaxations of a supercell with an antisite pair, 2 runs (72 atoms): 27 s (1 defect position) and 97 s (2 defect positions) on 16 vCPUs.", "r²SCAN relaxation in a fixed cell, 2 runs (72 atoms, 3×3×3 k-mesh): 6 s (6 steps) and 9 s (13 steps) on one H100 GPU.", "r²SCAN relaxation in a fixed cell (72 atoms, 3×3×3 k-mesh, 9 steps): 2.1 min on 16 vCPUs (AMD EPYC).", "r²SCAN single point, 2 runs (72 atoms, 3×3×3 k-mesh, spin-polarised): 5 to 6 s each on one H100 GPU.", "r²SCAN single point, 4 runs (72 atoms): from 1.9 min (3×3×3 k-mesh, spin-polarised) to 4.5 min (6×6×6 k-mesh) on 16 vCPUs, summing to 13 min.", "r²SCAN single point, 2 runs (6 atoms): 3 s (324 k-points) and 15 s (2,592 k-points) on 4 vCPUs (Intel Xeon).", "Together these used 4.5 vCPU-hours and 26 s of an H100.", "Its runs, timed or not, include those on the perfect crystal."]}}